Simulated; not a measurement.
{"formula": "ThIr2Si2", "space_group": "P4/nmm", "property": "surface energy and work function", "of": {"face": "(1 0 0)", "termination": "ThIr2Si2, with ThIr2Si2 at 2.09 Å beneath it as cut"}, "method": {"name": "r²SCAN on a slab", "program": "dft", "known_error": "In our r²SCAN tests, work functions were 0.2 eV too low on average and up to 0.7 (37 faces of 16 crystals), and five elements' mean surface energies within 21% of measurement; compounds' are untested."}, "notes": ["The surface stress is rough: in our test on one face of a metal, it went from 0.8 to 1.9 N/m with the mesh and the thickness.", "The cut breaks 14.5 Th–Ir (3.18 to 3.29 Å), 14.5 Th–Si (3.19 to 3.21 Å), 9.6 Ir–Si (2.44 to 2.46 Å) and 4.8 Ir–Ir (2.96 Å) bonds per nm², for the two new faces together.", "The slab is bare and stoichiometric. A learned potential (PET-OMat) chose its cut and starting positions, from which r²SCAN relaxed it. A reconstruction may have been missed, and no other thickness was tried.", "The values leave out spin–orbit coupling."], "values": {"surface_energy_J_per_m2": 1.81, "work_function_eV": 4.23, "tensile_surface_stress_averaged_over_directions_N_per_m": 2.9, "outer_atoms_move_out_from_slab_middle_A": {"Th": -0.15, "Ir": {"least": -0.28, "greatest": 0.07}, "Si": 0.09}}, "structure": {"origin_choice": 2, "cell": {"a": 4.18, "c": 9.923}, "sites": [["Th", "2c", 0.25, 0.25, 0.2567], ["Ir", "2a", 0.75, 0.25, 0], ["Ir", "2c", 0.25, 0.25, 0.6263], ["Si", "2b", 0.75, 0.25, 0.5], ["Si", "2c", 0.25, 0.25, 0.8701]], "relaxed_in": "r²SCAN", "starting_structure": "a calculated one from the Materials Project", "slab": {"atoms": 30, "thickness_A": 12.5, "surface_cell": {"a": 4.18, "b": 9.92, "gamma": 90.0}}}, "ground_state": {"method": "r²SCAN", "program": "dft", "energy_above_hull_meV_per_atom": 0, "magnetic_order": "none"}, "run_times": {"this_property": ["The learned potential PET-OMat, first guess at the structure, which DFT may not use (10 atoms): 9 s on 4 vCPUs (AMD EPYC).", "The learned potential PET-OMat, screening and relaxations of candidate slabs, 3 runs (at most 112 atoms): from 31 s (1 face) to 6.1 min (13 faces) on 16 vCPUs (AMD EPYC), summing to 7.7 min.", "r²SCAN relaxation in a fixed cell (50 atoms, 28 k-points, cell with vacuum, 7 steps): 6 s on one H100 GPU.", "r²SCAN relaxation in a fixed cell, 2 runs (cell with vacuum, 6 steps): 2.0 min (30 atoms, 36 k-points) and 2.2 min (20 atoms, 81 k-points) on 4 vCPUs.", "r²SCAN single point (50 atoms, 50 k-points, cell with vacuum): 4 s on one H100 GPU.", "r²SCAN single point (10 atoms, 1,300 k-points): 26 s on 16 vCPUs (AMD EPYC).", "r²SCAN single point, 4 runs: from 24 s (10 atoms, 1,183 k-points) to 4.4 min (30 atoms, 78 k-points, cell with vacuum) on 4 vCPUs, summing to 6.3 min.", "Together these used 2.9 vCPU-hours and 11 s of an H100.", "These runs were for 3 cuts of its faces together."]}}